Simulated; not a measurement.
{"formula": "La2Rh3Si", "space_group": "R-3m", "property": "orbital make-up of the electronic states", "method": {"name": "r²SCAN, with Löwdin's projections of the states", "program": "our DFT code", "known_error": "In our tests on 61 crystals, our DFT code and VASP agreed within 0.05 eV on a centre and 1 point on a share nine times in ten, but another choice of orbitals often changes a share by 10 to 60% of itself, and typically moves a centre by 0.1 eV, or by 0.3 for an early metal's d and 0.7 for a metal's p."}, "notes": ["Our DFT code projects the states on free atoms' orbitals, made orthogonal by Löwdin's method, and our own script averages over energy, so counts and shares are approximate.", "A shell's centre is the mean energy of the middle 80% of its filled states, over all its element's atoms, and its marks are the means around their 10% and 90% points. Its count includes its share of the bonds, so a formally empty shell has one too.", "Energies are from the Fermi level, and states are counted down to −12 eV, or −17 for La 5d and Si 3p. A shell may have gaps between its marks, so its centre is a mean and needn't be a level. Weight in a distant band can pull a mark far out, and the centre too.", "Densities of states are of both spins, and are converged to about 5%, except beside narrow peaks and in dips. Those at the Fermi level are averaged over about 0.1 eV, so beside a steep edge they take in its tail.", "The rest of the states lies in shells that aren't named, such as most elements' outer s, or in no orbital, as between the atoms. Most metals' empty p shells aren't projected on, so their neighbours' counts and shares take in part of that weight.", "The d shell of La is wide enough to take in part of the neighbours' states, so its weight in the filled states and at the Fermi level can be too high.", "The f shell of La is empty in the free atom, so its count is mixed in from other states, and its weight in the filled states and at the Fermi level depends much on the projection."], "values": {"filled_shells": {"La 5d": {"electrons_per_atom": 2.2, "centre_eV": -2.98, "lower_mark_eV": -5.9, "upper_mark_eV": -0.8}, "La 4f": {"electrons_per_atom": 0.3, "centre_eV": -2.16, "lower_mark_eV": -4.0, "upper_mark_eV": -0.5}, "Rh 4d": {"electrons_per_atom": 8.3, "centre_eV": -2.7, "lower_mark_eV": -4.3, "upper_mark_eV": -1.3}, "Si 3p": {"electrons_per_atom": 2.8, "centre_eV": -3.51, "lower_mark_eV": -5.3, "upper_mark_eV": -0.8}}, "states_at_the_fermi_level_per_eV_per_atom": 0.46, "mean_states_per_eV_per_atom_in_ranges_from_the_fermi_level": {"−1.5 to 0 eV": 0.57, "−0.3 to 0 eV": 0.44, "0 to 0.3 eV": 0.5, "0 to 1.5 eV": 0.66}, "shares_at_the_fermi_level_percent": {"Rh 4d": 35, "La 5d": 28, "Si 3p": 13, "La 4f": 5, "the rest": 19}, "states_at_the_fermi_level_per_eV_per_atom_of_its_element": {"La 5d": 0.38, "La 4f": 0.074, "Rh 4d": 0.32, "Si 3p": 0.36}}, "structure": {"cell": {"a": 5.705, "c": 11.83}, "sites": [["La", "6c", 0, 0, 0.3678], ["Rh", "9d", 0.5, 0, 0.5], ["Si", "3a", 0, 0, 0]], "relaxed_in": "r²SCAN", "starting_structure": "a calculated one from the Alexandria database"}, "ground_state": {"method": "r²SCAN", "program": "our DFT code", "energy_above_hull_meV_per_atom": 62, "magnetic_order": "none"}, "notes_on_the_results": {"notes": ["Within 1.5 eV of the Fermi level the density of states, per eV and atom and averaged over about 0.1 eV, is highest (1.74) at the lower end of that range. Within 1.5 eV of the Fermi level it is lowest (0.42) at −0.35 eV."]}, "run_times": {"this_property": ["Our DFT code, r²SCAN single point with density of states (6 atoms, 8×8×8 k-mesh, 15×15×15 k-mesh for the density of states): 10 s on 16 vCPUs (AMD EPYC)."]}}